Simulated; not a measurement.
{"formula": "VWCo6", "space_group": "P-6m2", "property": "magnetocrystalline anisotropy and orbital moments", "method": {"name": "r²SCAN with spin–orbit coupling, in the projected form, by second variation, summed by tetrahedra, without the spins' canting", "program": "dft", "known_error": "On 20 ferromagnetic metals in our tests, given their measured structures and orders, it had the measured easy direction for 16 and the anisotropy constant within a factor of two for 10, but another order can reverse its sign. r²SCAN has no unique form for spins that can tilt. On 60 random magnets with small cells, in the DFT code but with smearing, older PAW data and coarser k-meshes, the spin–orbit part in its multicollinear form, which we trust less, differed from the projected form's by a median of 21%, and had the other sign for 6."}, "notes": ["With so heavy an element, second variation can be a third off a self-consistent result.", "The anisotropy is for 0 K, and includes the dipolar energy. We haven't tested the orbital moments against measurements.", "The remaining notes are on the crystal's structure and ground state.", "r²SCAN puts the magnetic metals Cr, Fe and Co too low in energy beside many of their compounds, so one that has been made can seem unstable, most of all where that element is among its competing phases.", "r²SCAN can give a metal moments that are too large, or that the real one lacks, and can choose the wrong order."], "values": {"anisotropy_constant_MJ_per_m3": -1.78, "anisotropy_energy_meV_per_magnetic_atom": -0.14, "easy_plane_at_right_angles_to": "c", "direction_is_clear_of_the_k_point_error": true, "field_that_turns_it_out_of_the_plane_T": 12, "spin_magnetisation_T": 0.39, "orbital_moments_μB": {"spins along c": {"V": -0.013, "W": 0.0, "Co1": 0.029, "Co2": 0.03}, "spins along a": {"V": -0.011, "W": 0.009, "Co1": 0.024, "Co2": 0.033}}}, "structure": {"cell": {"a": 5.027, "c": 4.042}, "sites": [["V", "1a", 0, 0, 0], ["W", "1d", "1/3", "2/3", 0.5], ["Co", "3j", 0.505, 0.495, 0], ["Co", "3k", 0.8308, 0.1692, 0.5]], "relaxed_in": "r²SCAN", "starting_structure": "a calculated one, made by putting other elements into a structure from the Materials Project or the Crystallography Open Database and relaxing it with the learned potential PET-OMat"}, "ground_state": {"method": "r²SCAN", "program": "dft", "energy_above_hull_meV_per_atom": 74, "magnetic_order": "ferrimagnetic"}, "notes_on_the_results": {"notes": ["In the calculated order, spins are parallel out to 2.47 Å, and opposed in all of the Co2–V pairs at 2.50 Å and in all of the Co1–V pairs at 2.51 Å. An element's sites are numbered as they come in the structure. The real crystal's pattern can be another.", "Spin–orbit coupling is added to the collinear state by second variation. In r²SCAN the spin moments within atomic spheres are V −1.00, W −0.30, Co1 0.78, Co2 0.88 μB. The magnetic atoms are taken to be those of V, Co1 and Co2.", "The spins lie in the plane at right angles to c. Along c they cost 0.140 meV per magnetic atom more, so K = −1.78 MJ/m³, to within about 0.10 from the k-points and how they are summed.", "In meV per magnetic atom, the energy along a less that along c is made of −0.142 from spin–orbit coupling in second variation with smearing, +0.001 from removing the smearing and +0.001 from the dipolar fields between the atoms (without a sample's shape). Half the change in each element's spin–orbit energy is V +0.000, W −0.104, Co −0.030. That splits what two elements cause together equally between them, and would add up to the first part if second order were exact.", "Orbital moments are means over a site's atoms, projected on orthogonalised (Löwdin) atomic orbitals, in second variation, and positive where parallel to the atom's spin.", "As a magnet it has no easy axis, and so no magnetic hardness.", "The dipolar part is summed over the spin density of the run without spin–orbit coupling. It leaves out each atom's field on itself, taking an atom to be all the points that lie nearest to it.", "In its projected form, r²SCAN sees the spin density only along the direction that is being tested, so a tilt of the spins away from that direction has no exchange field. Symmetry lets the spins cant when they lie along some of these directions. The projected form leaves out the energy of that canting, which can exceed the whole anisotropy, and reverse its sign.", "The finest k-mesh has 4,608 points. The directions' energies are summed on it by tetrahedra, which have no smearing but converge more slowly with the k-mesh. The density, the spin and orbital moments and the elements' shares have a Gaussian smearing of 0.1 eV. The PAW data and the cutoff, of 561 eV, are the defaults of the DFT code."]}, "run_times": {"this_property": ["r²SCAN single point (8 atoms, 576 k-points, spin-polarised): 44 s on 4 vCPUs (Intel Xeon).", "NumPy and SciPy, dipolar sum over the spin density: 6 s on 4 vCPUs (Intel Xeon).", "r²SCAN single point with force-theorem magnetic anisotropy, continued from the converged state (8 atoms, 576 k-points, 4,608-point k-mesh for the non-self-consistent bands, spin-polarised): 6.0 min on 4 vCPUs (Intel Xeon).", "Together these used 27 vCPU-minutes."]}}